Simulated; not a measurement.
{"formula": "Ti2Ta3Mo4", "space_group": "P-3m1", "property": "electric field gradients and quadrupole couplings", "method": {"name": "r²SCAN", "program": "dft", "known_error": "In our tests on 74 crystals, 83 quadrupole couplings of various elements lay typically 10% from the measured ones, and within 25% four times in five, though small ones can be far off."}, "notes": ["The gradients are for atoms at rest. Vzz is the tensor's principal value of largest size. A coupling is the size of eQVzz/h, for the isotope's tabulated quadrupole moment Q (Stone, IAEA, INDC(NDS)-0833, 2021). A site's number counts its element's sites in the structure's order.", "Spin–orbit coupling is left out, which can move the gradients at and beside Ta. In our tests it moved some heavy elements' by next to nothing, and Bi's in Bi₂Se₃ by over half."], "structure": {"cell": {"a": 4.568, "c": 8.208}, "sites": [["Ti", "2d", "1/3", "2/3", 0.2161], ["Ta", "1a", 0, 0, 0], ["Ta", "2d", "1/3", "2/3", 0.5702], ["Mo", "2c", 0, 0, 0.3392], ["Mo", "2d", "1/3", "2/3", 0.891]], "relaxed_in": "r²SCAN", "starting_structure": "a calculated one from the Alexandria database"}, "values": {"sites": {"Ti": {"Vzz_1e21_V_per_m2": 0.11, "asymmetry": 0.0, "Vzz_axis": "along c (along its bonds to Mo and Ta)", "isotope": "49Ti", "quadrupole_coupling_size_MHz": 0.676, "highest_NQR_line_MHz": 0.145}, "Ta1": {"Vzz_1e21_V_per_m2": 6.18, "asymmetry": 0.0, "isotope": "181Ta", "quadrupole_coupling_size_MHz": 474, "highest_NQR_line_MHz": 102}, "Ta2": {"Vzz_1e21_V_per_m2": -0.87, "asymmetry": 0.0, "isotope": "181Ta", "quadrupole_coupling_size_MHz": 66.4, "highest_NQR_line_MHz": 14.2}, "Mo1": {"Vzz_1e21_V_per_m2": 0.57, "asymmetry": 0.0, "isotope": "95Mo", "quadrupole_coupling_size_MHz": 0.302, "highest_NQR_line_MHz": 0.091}, "Mo2": {"Vzz_1e21_V_per_m2": 0.44, "asymmetry": 0.0, "isotope": "95Mo", "quadrupole_coupling_size_MHz": 0.237, "highest_NQR_line_MHz": 0.071}}}, "ground_state": {"method": "r²SCAN", "program": "dft", "energy_above_hull_meV_per_atom": 46, "magnetic_order": "none"}, "notes_on_the_results": {"notes": ["At Ta1, Ta2, Mo1 and Mo2, a coarser mesh of k-points may change the gradient by up to a quarter, or by 0.04 × 10²¹ V/m² where it is small."]}, "run_times": {"this_property": ["r²SCAN single point with electric field gradients, 2 runs (9 atoms): 12 s (1,536 k-points) and 14 s (3,240 k-points) on 16 vCPUs (AMD EPYC)."]}}